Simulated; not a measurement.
{"formula": "NbV2Ru3", "space_group": "P4/mmm", "property": "optical response and colour of a metal", "method": {"name": "r²SCAN", "program": "dft", "known_error": "In our tests on 21 metals, its reflectance near 633 nm missed the measured one by 4 percentage points in the median, but by 19 to 28 in copper, TiN and AuAl₂, and in an earlier test by 38 in VN."}, "notes": ["The spectrum is that of independent particles, without local fields or spin–orbit coupling. The free electrons' damping isn't calculated, but taken as 0.1 eV. The transitions between bands are smeared by 0.1 eV, and their lifetimes, which would smooth peaks and dips, are left out.", "A reflectance is a flat surface's at normal incidence, and the colour is that of its mirror reflection in daylight. They and ε are means over polarisations. The film is free-standing and has that mean ε, and the sunlight is AM1.5G. The sphere is far smaller than the wavelength, and a value for a range is a mean over photon energy.", "The lowest plasmon is taken as the first energy at which ε₁ rises through zero with an ε₂ under 2, or under 5 if that zero is sharp. The strongest peak of energy loss can lie far higher. Over 8 eV ε₁ often grazes zero, so the plasmon can be many eV wide, and another zero could have counted. Its energy hasn't been tested against measurement."], "structure": {"cell": {"a": 2.935, "c": 9.904}, "sites": [["Nb", "1a", 0, 0, 0], ["V", "2g", 0, 0, 0.3408], ["Ru", "1d", 0.5, 0.5, 0.5], ["Ru", "2h", 0.5, 0.5, 0.2026]], "relaxed_in": "r²SCAN", "starting_structure": "a calculated one from the Open Quantum Materials Database"}, "values": {"unscreened_plasma_energy_of_free_electrons_eV": 4.35, "least_unscreened_plasma_energy_over_polarisations_eV": 2.32, "polarisation_of_plasmon_and_onset": "across c", "lowest_plasmon_eV": 10.63, "interband_onset_eV": null, "reflectance_percent": {"450 nm": 65, "550 nm": 63, "633 nm": 62, "650 nm": 61}, "permittivity_at_633_nm": {"ε1": 15, "ε2": 44}, "interband_ε2": {"0.5 eV": 77, "0.75 eV": 66, "1 eV": 46, "1.25 eV": 38, "1.5 eV": 37, "2 eV": 45, "3 eV": 34, "5 eV": 13}, "colour_CIELAB": {"L*": 83, "a*": 1, "b*": -2, "C*": 2}, "sunlight_absorbed_by_an_opaque_piece_percent": 36, "daylight_through_a_10_nm_film_percent": 9, "width_of_hyperbolic_range_eV": 0.0, "absorption_of_a_small_sphere_in_water_um2_per_um3": {"400 to 700 nm": 6.4, "700 to 1350 nm": 3.1}, "mean_interband_ε2_from_800_to_2500_nm": 51}, "ground_state": {"method": "r²SCAN", "program": "dft", "energy_above_hull_meV_per_atom": 12, "magnetic_order": "none"}, "notes_on_the_results": {"notes": ["The free electrons' plasma energy is 4.35 eV (5.1 across c and 2.3 along c). The plasmon is given for light polarised across c, where the crystal conducts best. That polarisation's ε₁ first rises through zero at 1.02 eV, but with an ε₂ of 48 that is too damped to count as a plasmon. The lowest zero that is sharp, or has little loss, is the plasmon at 10.63 eV.", "For light polarised across c, the ε₂ of the transitions between bands is already over 1 at 0.3 eV, the lowest energy that is looked at, so no onset is given. A clear window, in which it stays under 1 just above the plasmon, is looked for only where the plasmon lies under 5 eV.", "The absorption of a small sphere of it in water has no strong, clear peak between 0.5 and 5 eV, but rises to 32 μm² per μm³ by 5 eV. The sphere's plasmon needs ε₁ near −3.5 and a small ε₂.", "From 0.3 eV, the lowest energy that is looked at, to 0.87 eV, ε₁ is negative for one polarisation and positive for another. But to count as hyperbolic it has to be larger in size than ε₂ in both, and no such range is 0.05 eV wide. Within that stretch it comes nearest at 0.44 eV, where ε is −68 + 98i across c and 61 + 93i along c."]}, "run_times": {"this_property": ["r²SCAN single point with independent-particle optics (6 atoms, 726 k-points, 57 empty bands): 11 min on 4 vCPUs (AMD EPYC)."]}}